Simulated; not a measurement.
{"formula": "Ni2RhIr2", "space_group": "P-3m1", "property": "orbital make-up of the electronic states", "method": {"name": "r²SCAN, with Löwdin's projections of the states", "program": "our DFT code", "known_error": "In our tests on 61 crystals, our DFT code and VASP agreed within 0.05 eV on a centre and 1 point on a share nine times in ten, but another choice of orbitals often changes a share by 10 to 60% of itself, and typically moves a centre by 0.1 eV, or by 0.3 for an early metal's d and 0.7 for a metal's p."}, "notes": ["Our DFT code projects the states on free atoms' orbitals, made orthogonal by Löwdin's method, and our own script averages over energy, so counts and shares are approximate.", "A shell's centre is the mean energy of the middle 80% of its filled states, over all its element's atoms, and its marks are the means around their 10% and 90% points. Its count includes its share of the bonds, so a formally empty shell has one too.", "Energies are from the Fermi level, and states are counted down to −12 eV. A shell may have gaps between its marks, so its centre is a mean and needn't be a level. Weight in a distant band can pull a mark far out, and the centre too.", "Densities of states are of both spins, and are converged to about 5%, except beside narrow peaks and in dips. Those at the Fermi level are averaged over about 0.1 eV, so beside a steep edge they take in its tail.", "The rest of the states lies in shells that aren't named, such as most elements' outer s, or in no orbital, as between the atoms. Most metals' empty p shells aren't projected on, so their neighbours' counts and shares take in part of that weight.", "These states are calculated without spin–orbit coupling, which would split Ir 5d.", "The remaining notes are on the crystal's structure and ground state.", "r²SCAN can give a metal moments that are too large, or that the real one lacks, and can choose the wrong order."], "values": {"filled_shells": {"Ni 3d": {"electrons_per_atom": 8.7, "centre_eV": -2.17, "lower_mark_eV": -4.1, "upper_mark_eV": -0.6}, "Rh 4d": {"electrons_per_atom": 8.2, "centre_eV": -3.29, "lower_mark_eV": -6.1, "upper_mark_eV": -0.8}, "Ir 5d": {"electrons_per_atom": 7.9, "centre_eV": -3.79, "lower_mark_eV": -6.5, "upper_mark_eV": -0.8}}, "states_at_the_fermi_level_per_eV_per_atom": 1.09, "mean_states_per_eV_per_atom_in_ranges_from_the_fermi_level": {"−1.5 to 0 eV": 1.44, "−0.3 to 0 eV": 1.23, "0 to 0.3 eV": 1.06, "0 to 1.5 eV": 0.86}, "shares_at_the_fermi_level_percent": {"Ni 3d": 40, "Ir 5d": 32, "Rh 4d": 22, "the rest": 6}, "states_at_the_fermi_level_per_eV_per_atom_of_its_element": {"Ni 3d": 1.08, "Rh 4d": 1.18, "Ir 5d": 0.89}}, "structure": {"cell": {"a": 2.667, "c": 10.498}, "sites": [["Ni", "2d", "1/3", "2/3", 0.4076], ["Rh", "1a", 0, 0, 0], ["Ir", "2d", "1/3", "2/3", 0.787]], "relaxed_in": "r²SCAN", "starting_structure": "a calculated one from the Alexandria database"}, "ground_state": {"method": "r²SCAN", "program": "our DFT code", "energy_above_hull_meV_per_atom": 76, "magnetic_order": "ferromagnetic"}, "notes_on_the_results": {"notes": ["Within 1.5 eV of the Fermi level the density of states, per eV and atom and averaged over about 0.1 eV, is highest (1.79) at −1.45 eV. Within 1.5 eV of the Fermi level it is lowest (0.36) at +1.35 eV."]}, "run_times": {"this_property": ["Our DFT code, r²SCAN single point with density of states (5 atoms, 900 k-points, 5,488-point k-mesh for the density of states, spin-polarised): 56 s on 16 vCPUs (Intel Xeon)."]}}